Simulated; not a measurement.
{"formula": "Sc5Mg2RuRh2", "space_group": "P4/mbm", "property": "orbital make-up of the electronic states", "method": {"name": "r²SCAN, with Löwdin's projections of the states", "program": "our DFT code", "known_error": "In our tests on 61 crystals, our DFT code and VASP agreed within 0.05 eV on a centre and 1 point on a share nine times in ten, but another choice of orbitals often changes a share by 10 to 60% of itself, and typically moves a centre by 0.1 eV, or by 0.3 for an early metal's d and 0.7 for a metal's p."}, "notes": ["Our DFT code projects the states on free atoms' orbitals, made orthogonal by Löwdin's method, and our own script averages over energy, so counts and shares are approximate.", "A shell's centre is the mean energy of the middle 80% of its filled states, over all its element's atoms, and its marks are the means around their 10% and 90% points. Its count includes its share of the bonds, so a formally empty shell has one too.", "Energies are from the Fermi level, and states are counted down to −12 eV, or −17 for Sc 3d. A shell may have gaps between its marks, so its centre is a mean and needn't be a level. Weight in a distant band can pull a mark far out, and the centre too.", "Densities of states are of both spins, and are converged to about 5%, except beside narrow peaks and in dips. Those at the Fermi level are averaged over about 0.1 eV, so beside a steep edge they take in its tail.", "The rest of the states lies in shells that aren't named, such as most elements' outer s, or in no orbital, as between the atoms. Most metals' empty p shells aren't projected on, so their neighbours' counts and shares take in part of that weight.", "The d shell of Sc is wide enough to take in part of the neighbours' states, so its weight in the filled states and at the Fermi level can be too high."], "structure": {"cell": {"a": 10.969, "c": 3.325}, "sites": [["Sc", "2c", 0, 0.5, 0.5], ["Sc", "8j", 0.0604, 0.1943, 0.5], ["Mg", "4g", 0.18, 0.68, 0], ["Ru", "2a", 0, 0, 0], ["Rh", "4g", 0.3696, 0.8696, 0]], "relaxed_in": "r²SCAN", "starting_structure": "a calculated one from the Alexandria database"}, "values": {"filled_shells": {"Sc 3d": {"electrons_per_atom": 1.9, "centre_eV": -1.9, "lower_mark_eV": -3.5, "upper_mark_eV": -0.3}, "Ru 4d": {"electrons_per_atom": 7.6, "centre_eV": -2.05, "lower_mark_eV": -3.1, "upper_mark_eV": -1.2}, "Rh 4d": {"electrons_per_atom": 8.6, "centre_eV": -2.79, "lower_mark_eV": -3.6, "upper_mark_eV": -1.6}}, "states_at_the_fermi_level_per_eV_per_atom": 0.6, "mean_states_per_eV_per_atom_in_ranges_from_the_fermi_level": {"−1.5 to 0 eV": 0.64, "−0.3 to 0 eV": 0.47, "0 to 0.3 eV": 0.79, "0 to 1.5 eV": 0.77}, "shares_at_the_fermi_level_percent": {"Sc 3d": 57, "Rh 4d": 7, "Ru 4d": 4, "the rest": 33}, "states_at_the_fermi_level_per_eV_per_atom_of_its_element": {"Sc 3d": 0.68, "Ru 4d": 0.22, "Rh 4d": 0.2}}, "ground_state": {"method": "r²SCAN", "program": "our DFT code", "energy_above_hull_meV_per_atom": 87, "magnetic_order": "none"}, "notes_on_the_results": {"notes": ["Within 1.5 eV of the Fermi level the density of states, per eV and atom and averaged over about 0.1 eV, is highest (1.02) at +1.35 eV. Within 1.5 eV of the Fermi level it is lowest (0.41) at −0.10 eV."]}, "run_times": {"this_property": ["Our DFT code, r²SCAN single point with density of states (20 atoms, 176 k-points, 720-point k-mesh for the density of states): 1.8 min on 16 vCPUs (Intel Xeon)."]}}